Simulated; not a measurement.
{"formula": "CoRhAs", "space_group": "F-43m", "property": "optical response and colour of a metal", "method": {"name": "r²SCAN", "program": "dft", "known_error": "In our tests on 21 metals, its reflectance near 633 nm missed the measured one by 4 percentage points in the median, but by 19 to 28 in copper, TiN and AuAl₂, and in an earlier test by 38 in VN."}, "notes": ["The spectrum is that of independent particles, without local fields or spin–orbit coupling. The free electrons' damping isn't calculated, but taken as 0.1 eV. The transitions between bands are smeared by 0.1 eV, and their lifetimes, which would smooth peaks and dips, are left out.", "A reflectance is a flat surface's at normal incidence, and the colour is that of its mirror reflection in daylight. They and ε are means over polarisations. The film is free-standing and has that mean ε, and the sunlight is AM1.5G. The sphere is far smaller than the wavelength, and a value for a range is a mean over photon energy.", "These are the figures of the magnetic order that is given, and can change much with that order. The plasma energy and colour can be far off if the moments are false. Its magnetic order, with its orbitals, has less symmetry than the structure, and so adds to any difference between polarisations. Domains, or warmth, would average that part out.", "The lowest plasmon is taken as the first energy at which ε₁ rises through zero with an ε₂ under 2, or under 5 if that zero is sharp. The strongest peak of energy loss can lie far higher. Over 8 eV ε₁ often grazes zero, so the plasmon can be many eV wide, and another zero could have counted. Its energy hasn't been tested against measurement.", "The remaining notes are on the crystal's structure and ground state.", "r²SCAN puts the magnetic metals Cr, Fe and Co too low in energy beside many of their compounds, so one that has been made can seem unstable, most of all where that element is among its competing phases."], "caution": "The crystal's structure or ground state is in some doubt; see the notes after the results.", "structure": {"cell": {"a": 5.566}, "sites": [["Co", "4a", 0, 0, 0], ["Rh", "4b", 0.5, 0.5, 0.5], ["As", "4c", 0.25, 0.25, 0.25]], "relaxed_in": "r²SCAN", "starting_structure": "a calculated one from the Open Quantum Materials Database"}, "values": {"unscreened_plasma_energy_of_free_electrons_eV": 4.9, "polarisation_of_plasmon_and_onset": "in the direction in which the crystal conducts best", "lowest_plasmon_eV": 21.2, "interband_onset_eV": null, "reflectance_percent": {"450 nm": 52, "550 nm": 59, "633 nm": 62, "650 nm": 62}, "permittivity_at_633_nm": {"ε1": -7.1, "ε2": 24}, "interband_ε2": {"0.5 eV": 43, "0.75 eV": 22, "1 eV": 22, "1.25 eV": 27, "1.5 eV": 30, "2 eV": 23, "3 eV": 11, "5 eV": 6.2}, "plasmonic_quality_−ε1/ε2_at_633_nm": 0.29, "colour_CIELAB": {"L*": 81, "a*": 2, "b*": 7, "C*": 7}, "sunlight_absorbed_by_an_opaque_piece_percent": 40, "daylight_through_a_10_nm_film_percent": 24, "width_of_hyperbolic_range_eV": null, "absorption_of_a_small_sphere_in_water_um2_per_um3": {"400 to 700 nm": 17, "700 to 1350 nm": 4.7}, "mean_interband_ε2_from_800_to_2500_nm": 27}, "ground_state": {"method": "r²SCAN", "program": "dft", "energy_above_hull_meV_per_atom": 153, "magnetic_order": "antiferromagnetic"}, "notes_on_the_results": {"notes": ["The free electrons' plasma energy is 4.90 eV (5.3 at 45° from b, 5.3 at 35° from a and 4.0 at 55° from c). The plasmon is given for light polarised in the direction in which the crystal conducts best. That polarisation's ε₁ first rises through zero at 1.09 eV, but with an ε₂ of 25 that is too damped to count as a plasmon. The lowest zero that is sharp, or has little loss, is the plasmon at 21.20 eV.", "Up to 8 eV, the mean ε₂ of the transitions between bands has a local peak of 33 at 1.6 eV. For light polarised in the direction in which the crystal conducts best, the ε₂ of the transitions between bands is already over 1 at 0.3 eV, the lowest energy that is looked at, so no onset is given. A clear window, in which it stays under 1 just above the plasmon, is looked for only where the plasmon lies under 5 eV.", "At 633 nm, depending on the polarisation, the reflectance runs from 60 to 67%, a contrast of 8 points by the unrounded values.", "The absorption of a small sphere of it in water has no strong, clear peak between 0.5 and 5 eV, but rises to 76 μm² per μm³ by 5 eV. The sphere's plasmon needs ε₁ near −3.5 and a small ε₂.", "From 3.54 eV to 3.88 eV, ε₁ is negative for one polarisation and positive for another, and that is the widest of several such stretches. But to count as hyperbolic it has to be larger in size than ε₂ in both, and no such range is 0.05 eV wide. Within that stretch it comes nearest at 3.70 eV, where ε is −0.52 + 9.7i at 35° from a and 0.60 + 10i at 55° from c.", "The order of its spins splits polarisations that the structure makes alike, so its contrast between polarisations and any hyperbolic range may owe something to that order, and aren't given as values.", "The remaining notes are on the crystal's structure and ground state.", "Another structure of this formula, one built by analogy with a form of NiRhAs, in space group P4/nmm, lies 45 meV per atom below the crystal.", "Another structure of this formula, a measured one (COD 1008977) in space group Pnma, lies 39 meV per atom below the crystal.", "Only some starts reach its moments, and DFT often gives such a metal moments that the real one lacks, so this one's may not be real."]}, "run_times": {"this_property": ["r²SCAN single point with independent-particle optics (6 atoms, 2,916 k-points, 98 bands, k·p interpolation between the k-points, spin-polarised): 1.8 min on 16 vCPUs (Intel Xeon)."]}}